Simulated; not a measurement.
{"what": "the Si 2p and N 1s XPS lines at a defect", "defect": "a vacancy of N", "place": "5.3 Å into the amorphous Si₃N₄ from interface 2, the N face, (000-1), of GaN under Si₃N₄", "stack": "Si₃N₄ on the polar faces of GaN", "series": ["XPS lines: the N vacancy in a stack of Si₃N₄ on the polar faces of GaN, by its depth at interface 2, the N face, (000-1), of GaN under Si₃N₄"], "model": "The clean cell has 292 atoms and is 11.5 × 11.5 Å in the plane. It repeats 12 Å of GaN and 11 Å of amorphous Si₃N₄, with no vacuum. In the plane the GaN has r²SCAN's lattice constant (a = 3.184 Å). The film is one small network of about 3.0 g/cm³, which stands in for the glass. 10% of its atoms are H, which its band edges and permittivity leave out. Interface 1 has 13 Ga–N bonds to the film. Interface 2 has seven N–Si bonds to the film, with three threefold N atoms left unbonded to it. Both faces' bonding was chosen by counting electrons, to fill every bond and to offset the crystal's polarisation. In r²SCAN the highest filled level, which lies mostly on N in the film, is 0.4 eV over the channel's valence edge. The cell has one twofold N atom, five fourfold N atoms and one fivefold Si atom. The cell is one of 48 networks that were annealed by switching bonds under a model of springs, with 21 H atoms on chosen sorts of site. The learned potential PET-MAD relaxed the lowest, and r²SCAN chose among eight for a low energy, a clean gap, a small field in the channel and a usual density. The cell was aged until 47 anneals and pushes with PET-MAD proposed nothing that r²SCAN put 0.01 eV lower. r²SCAN then relaxed its atoms and its period. A real interface has many local structures, and this is only one.", "method": "XPS binding energies by ΔSCF in VASP 6.6.1, with plane waves to 420 eV and PAW potentials, in the screened hybrid HSE06, the meta-GGA r²SCAN and the GGA PBEsol, each self-consistent. A binding energy is the total energy with one core electron taken from one atom, less the ground state's, with the atoms held. The valence electrons relax about the hole. The hole is spherical and has no spin, and the other core electrons are frozen, so there are no multiplets, spin–orbit splittings, satellites or widths. The structures were relaxed beforehand in our DFT code's HSE06. The runs have the one k-point (¼, ¼, ¼). The electron leaves the cell, and the hole's periodic images are removed by this study's own solution of Komsa and Pasquarello's model, with the layers' calculated optical permittivities. That leaves a lone hole at its nearest interface, with the thick layer on each side going on for ever, and with any layer of under 8.5 Å between them as it is. No layer has free carriers. The defect has the lowest form that a search found near its site, from starts that were built by rule or proposed by learned potentials. It's named as it was built, and its bonds show what it became. Only a few of the added and near atoms have a hole. Most near ones were picked for a bond to an added atom or for the largest change of their potential in our DFT code, so they aren't typical. Each charge has the spin that a search for lower electronic states found in our DFT code, and keeps it with the hole. Of the charges that stayed at the defect, those given are up to three that HSE06 has lowest as the Fermi level crosses the gap of GaN, with the one at its top, and the neutral one of a bare O vacancy. None under −4 was tried, and those over +4 only for some impurities and added protons. The defect's own images are removed by that model too, with static permittivities, and its cell is lined up with the clean stack at the far atoms. The PAW files are Ga_d, H, N and Si_GW. VASP's warning from BRMIX comes once, as a charged cell's run starts from neutral atoms' densities, and is harmless there. Where mixing didn't settle, a run went on by direct minimisation, and any error from FEXCP is that first try's.", "known_errors": "Against measurements, this study's HSE06 values (r²SCAN's at metals) were off on average by 0.32 eV (28.4%) in 55 shifts of atoms at interfaces or defects (with the right sign in 50 of the 51 of 0.3 eV or more), 0.33 eV (12.1%) in 16 shifts between layers (with the right sign in 16 of the 16 of 0.3 eV or more) and 0.42 eV (42% of a typical shift of 1 eV) in 38 lines counted from another element's or from a metal's Fermi level. Our marks are 25% with nine right signs in ten for each of the first two groups, and 0.5 eV for the third. By those, the first misses. Without GeO₂'s values, whose miss led us to change Ge's PAW file, the first group was 0.29 eV (26.6%) off, and the first misses. 49 more measured values have no calculated one. A measured peak's assignment to a bonding is itself often inferred, and some were measured on another shell, as Ga's and Ge's 3d. Of the shifts in the first two groups, Si's 36 were 0.20 eV (10.8%) off. As a test of the frozen core, HSE06's shifts between gas molecules were set against all-electron ΔSCF in PySCF: Si 2p was, on average over 5 shifts, 0.26 eV (12%) too large; N 1s was, on average over 5 shifts, 0.07 eV (2%) off. In r²SCAN, a cell of twice the area moved six shifts in three clean stacks by up to 0.04 eV (4% of a shift of 1 eV), and a 4 × 4 mesh of k-points by up to 0.01. A shift between two layers includes this model's interface dipole. Its error can only be judged from the band offsets, which have the functional's own error too. In our DFT code's HSE06 its barrier for holes from amorphous Si₃N₄ into GaN, at its (0001) face, is 0.10 eV (23%) over the median of 4 laboratories' measurements, which span 1.6 eV. In our DFT code's HSE06 its barrier for holes from GaN into amorphous Si₃N₄, at its (000-1) face, is 0.51 eV (11% of the latter layer's calculated gap) under the median of 2 laboratories' measurements. Over this study's defects the size checks average 0.02, 0.03 and 0.07 eV at charges 0, ±1 and ±2 (about 9, 3 and 6% of the initial-state changes), though far-reaching forms have none. At ±3 and ±4, where few have one, the correction for the defect's images averages 0.4 eV (25%). No higher charge has one, so those are the least sure. ", "notes": ["With the defect in charge +3, 5 bonds beyond the defect's own atoms have formed or broken, so the changes include a rearrangement of the stack.", "With the defect in charge +1, Si233 lies 1.6 Å from its own site in the clean stack; the stack's own bond N175–H176 has broken; 7 bonds beyond the defect's own atoms have formed or broken, so the changes include a rearrangement of the stack."], "conventions": "A shift is positive where the binding energy is higher, and counts from a layer's mean line in the clean stack: Si 2p from that of the amorphous Si₃N₄ and N 1s from that of the GaN. A mean line is that of the layer's regular inner atoms, with their mean initial state and the mean screening of up to three of them. A shift's initial-state part is that of the core's Kohn–Sham level in the ground state, and its final-state part is the rest, which comes from how the hole is screened. Each binding energy is calculated as a difference from the same line in a gas, and put on an absolute scale by the measured Si 2p at 107.3 eV in SiH₄ (as given in Ozaki, arXiv:1607.05544, 2016) and N 1s at 405.56 eV in NH₃ (as given in Huang, J. Chem. Theory Comput., 20, 7990, 2024). A shift uses no measured value. The valence edge of GaN is its bulk's, at the layer's middle in the clean stack, in each functional's own bands, and a crystal's includes spin–orbit coupling. Its distance from this cell's last filled level is our DFT code's, with r²SCAN's for PBEsol. A measurement from the Fermi level is higher by that level's height over the edge. An IAO charge is an atom's charge in our DFT code's intrinsic atomic orbitals, in HSE06, without the hole. Atoms keep their numbers in the clean stack. A depth counts from the plane that divides two layers, which an interface's own atoms can lie on either side of. Interface 1 is the Ga face, (0001), of GaN under Si₃N₄. Interface 2 is the N face, (000-1), of GaN under Si₃N₄. Added atoms follow the last. A change is an atom's binding energy with the defect, less its own in the clean stack. Places in Å count from the defect's centre, with z across the layers. A size check is what a cell of twice the area, relaxed again, would add to a line's initial-state part, going by the potential at that atom in our DFT code's HSE06. The values don't include it.", "mean_lines_of_the_clean_stack": [{"line": "N 1s", "layer": "GaN", "inner_atoms": 45, "of_which_a_hole_counts_in_the_mean": 1, "shift_eV": "the zero", "N 1s binding energy from the valence edge of GaN, eV": {"HSE06": 395.25, "r²SCAN": 395.7, "PBEsol": 396.15}, "standard_deviation_of_their_initial_state_shifts_in_PBEsol_eV": 0.08, "slope_of_the_layer's_initial_state_shifts_along_z_in_PBEsol_eV_per_nm": -0.04, "part of the line that is screening by the other layers, in the continuum model, eV": 0.02}, {"line": "Si 2p", "layer": "amorphous Si₃N₄", "inner_atoms": 28, "of_which_a_hole_counts_in_the_mean": 3, "shift_eV": "the zero", "Si 2p binding energy from the valence edge of GaN, eV": {"HSE06": 100.07, "r²SCAN": 100.55, "PBEsol": 100.65}, "standard_deviation_of_their_initial_state_shifts_in_PBEsol_eV": 0.45, "slope_of_the_layer's_initial_state_shifts_along_z_in_PBEsol_eV_per_nm": 0.22, "part of the line that is screening by the other layers, in the continuum model, eV": -0.03}, {"line": "N 1s", "layer": "amorphous Si₃N₄", "inner_atoms": 38, "of_which_a_hole_counts_in_the_mean": 3, "shift_eV": {"HSE06": 0.13, "r²SCAN": 0.16, "PBEsol": 0.1}, "N 1s binding energy from the valence edge of GaN, eV": {"HSE06": 395.39, "r²SCAN": 395.87, "PBEsol": 396.26}, "standard_deviation_of_their_initial_state_shifts_in_PBEsol_eV": 0.32, "slope_of_the_layer's_initial_state_shifts_along_z_in_PBEsol_eV_per_nm": 0.22, "part of the line that is screening by the other layers, in the continuum model, eV": -0.03}], "the_same_atoms_in_the_clean_stack": [{"atom": "Si233", "place": "4.6 Å into the amorphous Si₃N₄ from interface 2", "bonds_angstrom": {"N260": 1.711, "N245": 1.722, "N279": 1.726, "N287": 1.738}, "iao_charge": 1.45, "Si 2p shift, eV": {"HSE06": -0.28, "r²SCAN": -0.27, "PBEsol": -0.24}, "parts_of_PBEsol's_shift_eV": {"initial_state": -0.24, "final_state": 0.0}}, {"atom": "N269", "place": "3.7 Å into the amorphous Si₃N₄ from interface 1", "bonds_angstrom": {"Si213": 1.736, "Si218": 1.767, "Si205": 1.838}, "bond_angles_degrees": [82, 127, 129], "iao_charge": -1.09, "N 1s shift, eV": {"HSE06": -0.11, "r²SCAN": -0.09, "PBEsol": -0.14}, "parts_of_PBEsol's_shift_eV": {"initial_state": -0.74, "final_state": 0.6}}, {"atom": "N175", "place": "2.4 Å into the amorphous Si₃N₄ from interface 2", "bonds_angstrom": {"H176": 1.019, "Si209": 1.793, "Si224": 1.852}, "bond_angles_degrees": [105, 108, 137], "iao_charge": -0.99, "N 1s shift, eV": {"HSE06": 0.55, "r²SCAN": 0.58, "PBEsol": 0.47}, "parts_of_PBEsol's_shift_eV": {"initial_state": -0.23, "final_state": 0.7}}], "with_the_defect": [{"charge": "+3", "net_spin_moment_mu_B": 0, "Fermi levels at which our DFT code's HSE06 has it lowest of the charges that stayed at the defect, in eV over the valence edge of GaN where that layer comes nearest, in a gap of 3.21 eV": [0.0, 1.59], "place": "5.3 Å into the amorphous Si₃N₄ from interface 2", "new_bonds_angstrom": {"Si206–N269": 1.77, "Si206–N276": 1.86, "Si216–N268": 1.98, "Si223–N250": 1.97, "Si224–N256": 1.73}, "broken_bonds_angstrom": {"Si196–N256": 3.21, "Si206–N264": 4.21, "Si222–N237": 2.4, "Si223–N268": 3.47}, "atoms_with_a_hole": [{"atom": "Si233", "which": "1.9 Å from the defect's centre", "place": "4.5 Å into the amorphous Si₃N₄ from interface 2", "bonds_angstrom": {"N279": 1.637, "N260": 1.677, "N287": 1.709}, "bond_angles_degrees": [106, 117, 136], "iao_charge": 1.51, "Si 2p shift, eV": {"HSE06": 1.25, "r²SCAN": 0.97, "PBEsol": 0.85}, "parts_of_PBEsol's_shift_eV": {"initial_state": 1.23, "final_state": -0.38}, "change_eV": {"HSE06": 1.53, "r²SCAN": 1.23, "PBEsol": 1.09}, "parts_of_PBEsol's_change_eV": {"initial_state": 1.47, "final_state": -0.38}}, {"atom": "N269", "which": "3.4 Å from the defect's centre", "place": "3.6 Å into the amorphous Si₃N₄ from interface 1", "bonds_angstrom": {"Si206": 1.766, "Si213": 1.881, "Si218": 1.891, "Si205": 1.962}, "iao_charge": -1.02, "N 1s shift, eV": {"HSE06": 2.32, "r²SCAN": 2.28, "PBEsol": 2.11}, "parts_of_PBEsol's_shift_eV": {"initial_state": 1.6, "final_state": 0.51}, "change_eV": {"HSE06": 2.43, "r²SCAN": 2.37, "PBEsol": 2.25}, "parts_of_PBEsol's_change_eV": {"initial_state": 2.34, "final_state": -0.09}}, {"atom": "N175", "which": "3.2 Å from the defect's centre", "place": "2.2 Å into the amorphous Si₃N₄ from interface 2", "bonds_angstrom": {"H176": 1.018, "Si209": 1.712, "Si224": 1.75}, "bond_angles_degrees": [103, 115, 142], "iao_charge": -1.0, "N 1s shift, eV": {"HSE06": 1.1, "r²SCAN": 1.12, "PBEsol": 0.97}, "parts_of_PBEsol's_shift_eV": {"initial_state": 0.03, "final_state": 0.94}, "change_eV": {"HSE06": 0.54, "r²SCAN": 0.54, "PBEsol": 0.5}, "parts_of_PBEsol's_change_eV": {"initial_state": 0.25, "final_state": 0.25}}], "near_atoms_angstrom": {"Si233": [-1.67, -0.36, 0.89], "N279": [-0.84, -1.73, 1.24], "N265": [1.31, 1.81, 0.61], "N287": [-2.53, -0.33, -0.58], "Si224": [1.38, 0.8, 2.18], "N255": [-1.69, 2.13, -0.63], "N288": [2.0, -0.8, 1.82], "N275": [-0.84, 0.37, -2.74], "Si225": [-2.18, 0.89, -1.73], "N260": [-2.19, 0.99, 1.75], "Si206": [0.84, -0.02, -2.85], "Si190": [0.68, -2.06, 2.05], "N286": [1.46, -1.46, -2.33], "Si205": [1.81, 2.38, -0.93], "N175": [-0.02, 0.58, 3.19], "Si207": [-1.96, 2.52, 1.04], "N269": [2.05, 1.21, -2.48]}, "PBEsol's initial-state changes of the near atoms' lines, with no hole, eV": {"Si233 2p": 1.47, "N279 1s": 1.2, "N265 1s": 0.25, "N287 1s": 1.12, "Si224 2p": 0.41, "N255 1s": 0.64, "N288 1s": 0.99, "N275 1s": 1.12, "Si225 2p": 0.94, "N260 1s": 1.17, "Si206 2p": 1.12, "Si190 2p": 0.54, "N286 1s": 0.99, "Si205 2p": 0.63, "N175 1s": 0.25, "Si207 2p": 0.51, "N269 1s": 2.34}}, {"charge": "+1", "net_spin_moment_mu_B": 0, "Fermi levels at which our DFT code's HSE06 has it lowest of the charges that stayed at the defect, in eV over the valence edge of GaN where that layer comes nearest, in a gap of 3.21 eV": [1.59, 2.14], "place": "5.3 Å into the amorphous Si₃N₄ from interface 2", "new_bonds_angstrom": {"H176–N260": 1.06, "Si206–Si233": 2.38, "Si206–N269": 1.86, "Si216–N268": 2.03, "Si223–N250": 1.93, "Si224–N256": 1.74, "Si233–N264": 1.77}, "broken_bonds_angstrom": {"N175–H176": 1.55, "Si196–N256": 3.2, "Si206–N264": 3.36, "Si222–N237": 2.51, "Si223–N268": 3.39, "Si233–N260": 3.63}, "atoms_with_a_hole": [{"atom": "Si233", "which": "1.4 Å from the defect's centre", "place": "5.7 Å into the amorphous Si₃N₄ from interface 2", "bonds_angstrom": {"N279": 1.73, "N287": 1.752, "N264": 1.772, "Si206": 2.377}, "iao_charge": 1.08, "Si 2p shift, eV": {"HSE06": -0.61, "r²SCAN": -0.66, "PBEsol": -0.58}, "parts_of_PBEsol's_shift_eV": {"initial_state": -0.26, "final_state": -0.32}, "change_eV": {"HSE06": -0.33, "r²SCAN": -0.39, "PBEsol": -0.34}, "parts_of_PBEsol's_change_eV": {"initial_state": -0.02, "final_state": -0.32}}, {"atom": "N269", "which": "3.2 Å from the defect's centre", "place": "3.8 Å into the amorphous Si₃N₄ from interface 1", "bonds_angstrom": {"Si206": 1.863, "Si205": 1.9, "Si213": 1.904, "Si218": 1.947}, "iao_charge": -0.98, "N 1s shift, eV": {"HSE06": 1.61, "r²SCAN": 1.58, "PBEsol": 1.44}, "parts_of_PBEsol's_shift_eV": {"initial_state": 1.09, "final_state": 0.35}, "change_eV": {"HSE06": 1.73, "r²SCAN": 1.67, "PBEsol": 1.58}, "parts_of_PBEsol's_change_eV": {"initial_state": 1.83, "final_state": -0.25}}, {"atom": "N175", "which": "3.3 Å from the defect's centre", "place": "2.1 Å into the amorphous Si₃N₄ from interface 2", "bonds_angstrom": {"Si209": 1.648, "Si224": 1.658}, "bond_angles_degrees": [142], "iao_charge": -1.16, "N 1s shift, eV": {"HSE06": -1.57, "r²SCAN": -1.5, "PBEsol": -1.46}, "parts_of_PBEsol's_shift_eV": {"initial_state": -2.07, "final_state": 0.61}, "change_eV": {"HSE06": -2.13, "r²SCAN": -2.08, "PBEsol": -1.92}, "parts_of_PBEsol's_change_eV": {"initial_state": -1.84, "final_state": -0.08}}], "near_atoms_angstrom": {"Si233": [-0.81, -1.09, -0.31], "Si206": [0.6, -0.11, -1.95], "N279": [-0.77, -1.74, 1.3], "N265": [1.36, 1.83, 0.61], "N287": [-2.35, -0.32, -0.6], "Si224": [1.3, 0.82, 2.26], "N288": [2.03, -0.78, 1.86], "N255": [-1.77, 2.2, -0.68], "N275": [-0.84, 0.41, -2.76], "Si225": [-2.2, 0.93, -1.75], "H176": [-1.27, 1.16, 2.47], "Si190": [0.72, -2.02, 2.12], "N264": [-1.14, -2.75, -0.83], "N286": [1.53, -1.48, -2.3], "Si205": [1.8, 2.4, -0.92], "N269": [1.94, 1.13, -2.33], "N175": [-0.03, 0.6, 3.22]}, "PBEsol's initial-state changes of the near atoms' lines, with no hole, eV": {"Si233 2p": -0.02, "Si206 2p": 0.24, "N279 1s": 0.17, "N265 1s": -0.61, "N287 1s": 0.16, "Si224 2p": -0.65, "N288 1s": 0.31, "N255 1s": -0.1, "N275 1s": 0.51, "Si225 2p": 0.19, "Si190 2p": -0.22, "N264 1s": -0.23, "N286 1s": 0.25, "Si205 2p": -0.17, "N269 1s": 1.83, "N175 1s": -1.84}}, {"charge": "−1", "net_spin_moment_mu_B": 0, "Fermi levels at which our DFT code's HSE06 has it lowest of the charges that stayed at the defect, in eV over the valence edge of GaN where that layer comes nearest, in a gap of 3.21 eV": [2.61, 3.21], "place": "5.3 Å into the amorphous Si₃N₄ from interface 2", "new_bonds_angstrom": {"Si224–Si233": 2.28}, "atoms_with_a_hole": [{"atom": "Si233", "which": "1.3 Å from the defect's centre", "place": "4.7 Å into the amorphous Si₃N₄ from interface 2", "bonds_angstrom": {"N279": 1.751, "N287": 1.844, "N260": 1.847, "Si224": 2.282, "Si206": 2.474}, "iao_charge": 0.9, "Si 2p shift, eV": {"HSE06": -1.92, "r²SCAN": -1.96, "PBEsol": -1.78}, "parts_of_PBEsol's_shift_eV": {"initial_state": -1.34, "final_state": -0.44}, "change_eV": {"HSE06": -1.63, "r²SCAN": -1.69, "PBEsol": -1.53}, "parts_of_PBEsol's_change_eV": {"initial_state": -1.1, "final_state": -0.43}, "size_check_eV": -0.01}, {"atom": "N269", "which": "3.5 Å from the defect's centre", "place": "3.7 Å into the amorphous Si₃N₄ from interface 1", "bonds_angstrom": {"Si213": 1.736, "Si218": 1.761, "Si205": 1.866}, "bond_angles_degrees": [81, 129, 129], "iao_charge": -1.09, "N 1s shift, eV": {"HSE06": -0.47, "r²SCAN": -0.44, "PBEsol": -0.46}, "parts_of_PBEsol's_shift_eV": {"initial_state": -1.03, "final_state": 0.57}, "change_eV": {"HSE06": -0.35, "r²SCAN": -0.35, "PBEsol": -0.32}, "parts_of_PBEsol's_change_eV": {"initial_state": -0.29, "final_state": -0.03}, "size_check_eV": 0.01}, {"atom": "N175", "which": "3.5 Å from the defect's centre", "place": "1.9 Å into the amorphous Si₃N₄ from interface 2", "bonds_angstrom": {"H176": 1.019, "Si209": 1.75, "Si224": 1.886}, "bond_angles_degrees": [102, 108, 122], "iao_charge": -0.99, "N 1s shift, eV": {"HSE06": -0.18, "r²SCAN": -0.13, "PBEsol": -0.22}, "parts_of_PBEsol's_shift_eV": {"initial_state": -0.87, "final_state": 0.65}, "change_eV": {"HSE06": -0.73, "r²SCAN": -0.71, "PBEsol": -0.68}, "parts_of_PBEsol's_change_eV": {"initial_state": -0.64, "final_state": -0.04}, "size_check_eV": 0.0}], "near_atoms_angstrom": {"Si233": [-1.12, -0.1, 0.67], "Si206": [-0.17, -1.03, -1.42], "Si224": [0.81, 0.63, 1.64], "N279": [-1.03, -1.69, 1.39], "N287": [-2.56, -0.28, -0.48], "N288": [1.88, -0.78, 1.69], "N265": [1.49, 2.1, 0.77], "N255": [-1.63, 2.12, -0.62], "N275": [-1.01, 0.03, -2.64], "Si190": [0.55, -2.04, 2.02], "Si225": [-2.24, 0.83, -1.71], "N260": [-2.13, 1.02, 1.74], "N286": [1.31, -1.51, -2.23], "N264": [-1.03, -2.63, -1.01], "Si205": [1.92, 2.39, -0.95], "Si207": [-1.93, 2.53, 1.08], "Si234": [2.78, -1.33, -1.4], "N175": [0.17, 0.79, 3.4], "N269": [2.21, 1.29, -2.42]}, "PBEsol's initial-state changes of the near atoms' lines, with no hole, eV": {"Si233 2p": -1.1, "Si206 2p": -1.52, "Si224 2p": -1.18, "N279 1s": -0.65, "N287 1s": -0.71, "N288 1s": -0.21, "N265 1s": -0.33, "N255 1s": -0.18, "N275 1s": -0.63, "Si190 2p": -0.69, "Si225 2p": -0.51, "N260 1s": -0.94, "N286 1s": -0.56, "N264 1s": -0.68, "Si205 2p": -0.25, "Si207 2p": -0.56, "Si234 2p": -0.33}}], "agreement_of_the_functionals_on_the_changes": {"margin": 0.1, "all methods": {"on_each_atom's_sign": {"agree": 9, "disagree": 0}, "on_each_pair's_order": {"agree": 35, "disagree": 0, "too_close_to_tell": 1}}, "r²SCAN against HSE06": {"on_each_atom's_sign": {"agree": 9, "disagree": 0}, "on_each_pair's_order": {"agree": 35, "disagree": 0, "too_close_to_tell": 1}, "mean_difference": -0.0522, "mean_absolute_difference_as_percent_of_the_mean_size": 5.4, "mean_absolute_difference_in_changes_between_atoms_as_percent_of_their_mean_size": 5.4}, "PBEsol against HSE06": {"on_each_atom's_sign": {"agree": 9, "disagree": 0}, "on_each_pair's_order": {"agree": 35, "disagree": 0, "too_close_to_tell": 1}, "mean_difference": -0.0478, "mean_absolute_difference_as_percent_of_the_mean_size": 10.6, "mean_absolute_difference_in_changes_between_atoms_as_percent_of_their_mean_size": 11.6}}, "median minutes for one hole on 32 CPUs, with each functional starting from the last one's orbitals": {"PBEsol": 5.4, "r²SCAN": 5.6, "HSE06": 46.5}, "run_times": ["single points of the ground state in VASP, in PBEsol, then r²SCAN, then HSE06, 4 runs (291 to 292 atoms): 4,294 to 8,676 s each on 32 vCPUs (AMD EPYC, Intel Xeon).", "single points with a core hole in VASP, in PBEsol, then r²SCAN, then HSE06, 19 runs (291 to 292 atoms): 1,924 to 5,136 s each on 32 vCPUs (AMD EPYC, Intel Xeon).", "single points with a core hole in VASP, in PBEsol, then r²SCAN (291 atoms): 991 s on 32 vCPUs (Intel Xeon)."]}